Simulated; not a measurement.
{"series": "Splitting the dimer of SrZ2, in the gas", "what_changes": "the ligand Z", "about": "These values are gathered from the members' own records, and the series may have further members that aren't given here. A pair of members is compared in the methods that have both. The methods disagree on it if two put it in opposite orders, each by more than any stated margin, and it's otherwise too close to tell if one is within that margin. Signs are counted likewise. A percentage is null where the mean size is within the margin. Agreement between methods doesn't show that they're right.", "quantities": [{"quantity": "the reaction's enthalpy at 298 K, in kJ/mol", "methods_and_checks": ["Single points, in Gaussian bases, on PBE0-D3(BJ) structures, with shared vibrational and spin–orbit terms. CCSD(T) is in a triple-zeta basis, with MP2's correction to quadruple zeta. A member may never have been made. The check that follows covers only the members that are marked as within it. On 20 measured enthalpies of splitting dimers (halides of Li, Na, K, Al, Ga, In, Sn and Fe, and Al2Me6), ωB97M-V is off by a mean of 5 kJ/mol (3.1%), and passes the marks that were set beforehand."], "members": [{"member": "SrH2 (Z = H)", "note": "The dimer is bridged by 3 H.", "ωB97M-V": 232.8, "PBE0-D3(BJ)": 237.9, "r²SCAN-D4": 243.7, "ωB97M(2)": 241.1, "CCSD(T)": 249.4}, {"member": "SrMe2 (Z = Me)", "note": "The dimer is bridged by 3 Me.", "ωB97M-V": 221.5, "PBE0-D3(BJ)": 217.1, "r²SCAN-D4": 224.1, "ωB97M(2)": 227.6, "CCSD(T)": 240.5}, {"member": "SrEt2 (Z = Et)", "note": "The dimer is bridged by 3 Et.", "ωB97M-V": 238.6, "PBE0-D3(BJ)": 231.1, "r²SCAN-D4": 229.3, "ωB97M(2)": 243.7, "CCSD(T)": 254.7}, {"member": "SrF2 (Z = F)", "note": "The dimer is bridged by 3 F.", "ωB97M-V": 276.7, "PBE0-D3(BJ)": 262.5, "r²SCAN-D4": 274.4, "ωB97M(2)": 280.7, "CCSD(T)": 293.1}, {"member": "SrCl2 (Z = Cl)", "note": "The dimer is bridged by 3 Cl.", "ωB97M-V": 236.5, "PBE0-D3(BJ)": 231.5, "r²SCAN-D4": 233.7, "ωB97M(2)": 240.7, "CCSD(T)": 249.7}, {"member": "SrBr2 (Z = Br)", "note": "The dimer is bridged by 3 Br.", "ωB97M-V": 224.0, "PBE0-D3(BJ)": 221.0, "r²SCAN-D4": 220.7, "ωB97M(2)": 228.9, "CCSD(T)": 237.0}, {"member": "SrI2 (Z = I)", "note": "The dimer is bridged by 3 I.", "ωB97M-V": 211.2, "PBE0-D3(BJ)": 211.9, "r²SCAN-D4": 206.6, "ωB97M(2)": 214.8, "CCSD(T)": 220.8}, {"member": "Sr(NH2)2 (Z = NH2, amido)", "note": "The dimer is bridged by 3 NH2.", "ωB97M-V": 285.5, "PBE0-D3(BJ)": 277.7, "r²SCAN-D4": 277.1, "ωB97M(2)": 291.8, "CCSD(T)": 303.8}, {"member": "Sr(NMe2)2 (Z = NMe2, dimethylamido)", "note": "The dimer is bridged by 3 NMe2.", "ωB97M-V": 262.4, "PBE0-D3(BJ)": 251.0, "r²SCAN-D4": 248.9, "ωB97M(2)": 266.0, "CCSD(T)": 284.1}, {"member": "Sr(NEtMe)2 (Z = NEtMe, ethylmethylamido)", "note": "The dimer is bridged by 3 NEtMe.", "ωB97M-V": 249.6, "PBE0-D3(BJ)": 237.1, "r²SCAN-D4": 236.9, "ωB97M(2)": 250.8}, {"member": "Sr(NEt2)2 (Z = NEt2, diethylamido)", "note": "The dimer is bridged by 3 NEt2.", "ωB97M-V": 240.3, "PBE0-D3(BJ)": 225.7, "r²SCAN-D4": 220.4, "ωB97M(2)": 242.4}, {"member": "Sr(OH)2 (Z = OH, hydroxo)", "note": "The dimer is bridged by 3 OH.", "ωB97M-V": 248.8, "PBE0-D3(BJ)": 239.3, "r²SCAN-D4": 246.1, "ωB97M(2)": 253.3, "CCSD(T)": 265.1}, {"member": "Sr(OMe)2 (Z = OMe, methoxo)", "note": "The dimer is bridged by 3 OMe.", "ωB97M-V": 231.8, "PBE0-D3(BJ)": 223.8, "r²SCAN-D4": 226.9, "ωB97M(2)": 235.9, "CCSD(T)": 249.7}, {"member": "Sr(OEt)2 (Z = OEt, ethoxo)", "note": "The dimer is bridged by 3 OEt.", "ωB97M-V": 244.0, "PBE0-D3(BJ)": 234.7, "r²SCAN-D4": 239.0, "ωB97M(2)": 247.2, "CCSD(T)": 264.2}, {"member": "Sr(OiPr)2 (Z = OiPr, isopropoxo)", "note": "The dimer is bridged by 3 OiPr.", "ωB97M-V": 257.4, "PBE0-D3(BJ)": 249.1, "r²SCAN-D4": 253.0, "ωB97M(2)": 259.6}, {"member": "Sr(OtBu)2 (Z = OtBu, tert-butoxo)", "note": "The dimer is bridged by 3 OtBu.", "ωB97M-V": 265.1, "PBE0-D3(BJ)": 256.4, "r²SCAN-D4": 258.3, "ωB97M(2)": 265.5}, {"member": "Sr(acac)2 (Z = acac, acetylacetonato)", "note": "The dimer is bridged by 3 acac.", "ωB97M-V": 176.0, "PBE0-D3(BJ)": 168.0, "r²SCAN-D4": 169.6, "ωB97M(2)": 180.2}, {"member": "Sr(Me-amd)2 (Z = Me-amd, N,N'-dimethylacetamidinato)", "note": "The dimer is bridged by 2 Me-amd.", "ωB97M-V": 191.1, "PBE0-D3(BJ)": 184.9, "r²SCAN-D4": 181.5, "ωB97M(2)": 194.3}], "agreement": {"margin": 4.0, "all methods": {"on_each_member's_sign": {"agree": 18, "disagree": 0}, "on_each_pair's_order": {"agree": 124, "disagree": 7, "too_close_to_tell": 22}}, "PBE0-D3(BJ) against ωB97M-V": {"on_each_member's_sign": {"agree": 18, "disagree": 0}, "on_each_pair's_order": {"agree": 133, "disagree": 2, "too_close_to_tell": 18}, "mean_difference": -7.37, "mean_absolute_difference_as_percent_of_the_mean_size": 3.4, "mean_absolute_difference_in_changes_between_members_as_percent_of_their_mean_size": 17.2}, "r²SCAN-D4 against ωB97M-V": {"on_each_member's_sign": {"agree": 18, "disagree": 0}, "on_each_pair's_order": {"agree": 129, "disagree": 6, "too_close_to_tell": 18}, "mean_difference": -5.73, "mean_absolute_difference_as_percent_of_the_mean_size": 3.0, "mean_absolute_difference_in_changes_between_members_as_percent_of_their_mean_size": 22.5}, "ωB97M(2) against ωB97M-V": {"on_each_member's_sign": {"agree": 18, "disagree": 0}, "on_each_pair's_order": {"agree": 140, "disagree": 0, "too_close_to_tell": 13}, "mean_difference": 3.96, "mean_absolute_difference_as_percent_of_the_mean_size": 1.7, "mean_absolute_difference_in_changes_between_members_as_percent_of_their_mean_size": 6.7}, "CCSD(T) against ωB97M-V": {"on_each_member's_sign": {"agree": 12, "disagree": 0}, "on_each_pair's_order": {"agree": 60, "disagree": 0, "too_close_to_tell": 6}, "mean_difference": 16.5, "mean_absolute_difference_as_percent_of_the_mean_size": 6.8, "mean_absolute_difference_in_changes_between_members_as_percent_of_their_mean_size": 14.9}}}]}